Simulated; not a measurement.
{"formula": "Mg2Rh3Ga", "space_group": "P-3m1", "property": "relaxed structure and formation energy", "method": {"name": "r²SCAN", "program": "dft", "known_error": "On alloys and other crystals with few anions or none in our tests, it missed measured formation enthalpies by 0.05 eV per atom and volumes by 1.5% on average. Its competing phases and elements may have used any of our builds. Put on one zero, their energies agreed within 0.13 meV per atom in nine of ten, but about one magnetic run in fifty ended in another state."}, "notes": ["A learned potential took the relaxation's first steps, and DFT finished it. No distortion of lower symmetry was looked for, except any that an order of spins or orbitals brings, so the crystal may be unstable against one.", "The hull is built from a list of measured and predicted phases of these elements, in the same method. Most of those were relaxed by a learned potential and then loosely by DFT, which in a few left the potential's cell as it was.", "In our tests the cohesive energies of 22 transition metals missed by 0.4 eV per atom on average, and a compound carries its elements' errors in proportion.", "The states at the Fermi level are averaged over about 0.1 eV.", "A label such as Rh1 counts that element's sites, in the structure's order.", "The formation energy is relative to hcp Mg, fcc Rh and α-Ga."], "values": {"formation_energy_eV_per_atom": -0.651, "energy_above_hull_meV_per_atom": 0, "cohesive_energy_eV_per_atom": 4.41, "band_gap_eV": 0.0, "states_at_fermi_level_per_eV_per_atom": 0.35, "unenhanced_sommerfeld_coefficient_mJ_per_K2_per_mol_of_atoms": 0.84, "density_g_per_cm3": 8.36, "volume_Å3_per_atom": 14.14, "magnetic_order": "none", "dimensions_of_bonding": 3, "is_polar": false, "nearest_neighbours_Å": {"Mg–Rh": 2.61, "Rh–Ga": 2.62}, "neighbours": {"Mg": "8 Rh at 2.61 to 2.67 Å, 3 Mg at 3.01 Å and 3 Ga at 3.06 Å", "Rh1": "6 Mg at 2.63 Å, 2 Ga at 2.63 Å and 6 Rh at 3.08 Å", "Rh2": "5 Mg (1 at 2.61, 1 at 2.66 and 3 at 2.67 Å), 3 Ga at 2.62 Å and 6 Rh (3 at 2.98 and 3 at 3.08 Å)", "Ga": "8 Rh (6 at 2.62 and 2 at 2.63 Å) and 6 Mg at 3.06 Å"}, "lowest_mixture_of_other_formulas": [{"formula": "Mg5Rh6Ga", "space_group": "Immm", "share_of_atoms": 0.5, "formation_energy_eV_per_atom": -0.562, "structure_is_from": "Alexandria"}, {"formula": "MgRh2Ga", "space_group": "Fm-3m", "share_of_atoms": 0.5, "formation_energy_eV_per_atom": -0.731, "structure_is_from": "the Materials Project"}], "energy_above_that_mixture_meV_per_atom": -5}, "structure": {"cell": {"a": 4.312, "c": 5.268}, "sites": [["Mg", "2d", "1/3", "2/3", 0.1609], ["Rh", "1a", 0, 0, 0], ["Rh", "2d", "1/3", "2/3", 0.6559], ["Ga", "1b", 0, 0, 0.5]], "relaxed_in": "r²SCAN", "before_relaxation": {"source": "a guess, made by putting other elements into another crystal's structure, and relaxing or resizing it with learned potentials", "space_group": "P-3m1", "cell": {"a": 4.304, "c": 5.26}, "sites": [["Mg", "2d", "1/3", "2/3", 0.1601], ["Rh", "1a", 0, 0, 0], ["Rh", "2d", "1/3", "2/3", 0.6548], ["Ga", "1b", 0, 0, 0.5]]}}, "notes_on_the_results": {"notes": ["Another structure of this formula, one from Alexandria in space group Cmmm, lies 6 meV per atom above the crystal.", "The relaxed crystal is itself among the listed phases, one built by analogy with a form of Mg₂Rh₃Sn.", "No lower state came from starting with parallel spins."]}, "run_times": {"relaxation_and_ground_state": ["The learned potential PET-MAD, first guess at the structure, which DFT may not use (6 atoms): 11 s on 4 vCPUs (AMD EPYC).", "r²SCAN single point, 5 runs (6 atoms): from 5 s (448 k-points, light settings) to 10 s (1,152 k-points) on 4 vCPUs (AMD EPYC), summing to 36 s.", "r²SCAN relaxation (6 atoms, 525 k-points, 4 steps): 9 s on 4 vCPUs (AMD EPYC).", "r²SCAN relaxation (6 atoms, 1,152 k-points, 4 steps): 8 s on 16 vCPUs (AMD EPYC).", "r²SCAN single point with band energies (6 atoms, 486 k-points, bands at 250 k-points): 10 s on 4 vCPUs (AMD EPYC).", "Together these used 6.5 vCPU-minutes."]}}